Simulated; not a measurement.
{"material": "amorphous Co₇₀Hf₁₈Al₁₂", "nominal_atomic_percent": {"Al": 12.0, "Co": 70.0, "Hf": 18.0}, "how_its_cells_were_made": "The learned potential PET-OMat-S 1.0 cooled 4 melts of about 100 atoms (starting temperature 2100 to 2300 K) at 23 to 25 K/ps, with its pressure corrected to DFT's, to 45% of their starting temperature, and then to 300 K in a few ps. VASP, in r²SCAN at one k-point, with collinear spin from a ferromagnetic start, then relaxed each glass's atoms and volume at 0 K. So fast a quench leaves more disorder than a real glass has, and the composition may really crystallise or unmix.", "cell": "Number 2 of 4. One cell's values scatter about the glass's.", "atoms_in_the_cell": {"Al": 12, "Co": 70, "Hf": 18}, "structure": {"method": "A learned potential's quench, relaxed in r²SCAN by VASP.", "cubic_cell_side_angstrom": 10.906, "positions_angstrom": {"Al": [[7.97, 7.86, 7.86], [9.47, 10.01, 6.11], [7.11, 6.81, 5.63], [10.71, 6.03, 0.02], [7.83, 5.79, 0.78], [4.17, 5.55, 9.14], [9.46, 6.1, 4.15], [4.62, 7.5, 2.75], [6.09, 1.58, 10.54], [6.98, 2.31, 4.05], [0.7, 2.97, 7.08], [1.73, 8.91, 7.99]], "Co": [[6.22, 2.69, 6.55], [0.24, 8.7, 1.24], [4.58, 8.7, 0.66], [3.55, 8.79, 6.33], [5.28, 7.05, 7.25], [2.37, 1.88, 1.1], [10.45, 10.6, 10.72], [9.24, 3.39, 7.67], [5.33, 5.97, 1.01], [0.77, 8.23, 10.04], [8.52, 9.56, 1.88], [9.4, 7.69, 5.97], [3.04, 6.57, 6.86], [6.85, 6.42, 3.25], [8.41, 0.94, 0.23], [4.6, 4.66, 6.75], [2.44, 4.4, 7.86], [5.29, 8.32, 4.93], [4.68, 3.21, 4.8], [1.36, 0.53, 8.25], [7.96, 4.47, 2.92], [7.91, 1.13, 6.24], [9.94, 0.27, 2.2], [0.96, 4.68, 3.78], [9.02, 5.57, 6.75], [8.07, 10.87, 4.02], [3.71, 8.16, 9.03], [5.39, 4.56, 2.99], [10.39, 9.81, 8.41], [3.73, 1.34, 9.72], [0.28, 2.56, 2.8], [6.85, 7.95, 1.49], [3.56, 10.54, 7.91], [6.9, 4.5, 5.15], [6.38, 4.38, 10.34], [10.39, 7.26, 8.26], [10.81, 4.83, 8.61], [3.38, 1.16, 4.23], [1.89, 4.91, 10.17], [9.99, 1.42, 9.12], [8.89, 2.35, 2.33], [5.62, 9.3, 7.64], [7.19, 9.33, 5.97], [6.94, 0.78, 2.09], [5.56, 0.9, 8.0], [10.82, 1.84, 0.67], [1.34, 2.37, 4.84], [9.29, 7.21, 2.06], [0.7, 6.54, 2.4], [2.79, 3.14, 3.05], [6.16, 9.57, 3.12], [1.35, 4.25, 1.31], [8.06, 8.36, 3.91], [8.69, 5.93, 9.37], [4.78, 5.93, 4.84], [2.74, 4.46, 5.27], [7.47, 2.35, 8.71], [0.7, 8.23, 6.08], [4.97, 3.15, 8.8], [1.68, 6.59, 8.72], [5.04, 10.19, 9.79], [3.16, 5.42, 2.76], [10.21, 1.16, 6.82], [10.05, 4.56, 2.1], [6.8, 3.18, 1.41], [3.63, 9.72, 3.91], [4.93, 2.27, 2.63], [6.73, 10.01, 0.38], [2.38, 8.81, 2.2], [10.25, 0.81, 4.45]], "Hf": [[1.61, 10.67, 5.75], [6.89, 4.91, 7.94], [2.72, 6.89, 0.52], [2.28, 10.19, 10.51], [9.54, 3.34, 4.98], [0.57, 5.67, 6.24], [4.03, 3.7, 0.54], [6.1, 7.51, 9.86], [1.49, 2.58, 9.72], [3.4, 2.14, 6.95], [9.03, 3.51, 10.47], [2.34, 7.31, 4.4], [1.49, 0.23, 2.64], [10.56, 8.89, 3.74], [8.99, 8.34, 10.49], [4.4, 0.11, 1.61], [7.8, 10.68, 8.69], [5.38, 0.21, 5.41]]}}, "density": {"method": "The volume that VASP's r²SCAN gave after the learned potential's quench.", "known_error": "Against 31 measured amorphous metals it was 3% high on average, and its root-mean-square error in a change was 9%.", "g_per_cm3": 9.81}}